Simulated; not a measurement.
{"formula": "Ba3Au4Sn2", "space_group": "C2/m", "property": "magnetic ground state among collinear orders", "method": {"name": "r²SCAN", "program": "dft", "known_error": "On metals with no moment on V to Ni or in an f shell in our tests, it told rightly whether a magnet has a net moment or is an antiferromagnet in 4 of 7, gave moments to 7 of 18 that have no magnetic order, and made weak magnets' moments several times too large. Its competing phases and elements may have used any of our builds. Put on one zero, their energies agreed within 0.13 meV per atom in nine of ten, but about one magnetic run in fifty ended in another state."}, "notes": ["The moments are spins alone, and a site's is that within a sphere whose radius is about 0.4 of its atom's shortest bond.", "The values with spin–orbit coupling rest on a further run, with no atom moved and the spins started along c. All the others leave it out.", "This is the lowest state found from seven collinear starts."], "caution": "Some of these results are doubtful; see the notes after them.", "values": {"magnetic_order": "ferromagnetic", "kind_of_order_is_decided_in_this_method": false, "net_moment_μB_per_formula_unit": 0.33, "magnetisation_T": 0.014, "site_moments_μB": {"Sn": 0.04}, "spin_polarisation_at_fermi_level_percent": -35, "with_spin_orbit": {"net_spin_moment_μB_per_formula_unit": 0.44}, "without_it_on_the_same_k_points": {"net_spin_moment_μB_per_formula_unit": 0.31}}, "structure": {"cell": {"a": 12.547, "b": 4.769, "c": 9.484, "beta": 101.62}, "sites": [["Ba", "2a", 0, 0, 0], ["Ba", "4i", 0.3323, 0, 0.3265], ["Au", "4i", 0.0545, 0, 0.3878], ["Au", "4i", 0.28, 0, 0.9399], ["Sn", "4i", 0.3914, 0, 0.7165]], "relaxed_in": "r²SCAN", "starting_structure": "a calculated one from the Alexandria database"}, "ground_state": {"method": "r²SCAN", "program": "dft", "energy_above_hull_meV_per_atom": 59}, "notes_on_the_results": {"notes": ["Its moments are too faint for the states to be ranked, so the kind of order isn't decided.", "The polarisation is averaged over about 0.1 eV, and is negative since it favours the minority spin.", "DFT often gives a metal weak moments that the real one lacks, so this one's may not be real."]}}